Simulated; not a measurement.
{"formula": "ZrTaRu", "space_group": "Cmcm", "property": "relaxed structure and formation energy", "method": {"name": "r²SCAN", "program": "dft", "known_error": "On alloys and other crystals with few anions or none in our tests, it missed measured formation enthalpies by 0.05 eV per atom and volumes by 1.5% on average. Its competing phases and elements may have used any of our builds. Put on one zero, their energies agreed within 0.13 meV per atom in nine of ten, but about one magnetic run in fifty ended in another state."}, "notes": ["A learned potential took the relaxation's first steps, and DFT finished it. No distortion of lower symmetry was looked for, except any that an order of spins or orbitals brings, so the crystal may be unstable against one.", "The values with spin–orbit coupling rest on a further run, with no atom moved. All the others leave it out.", "The hull is built from a list of measured and predicted phases of these elements, in the same method. Most of those were relaxed by a learned potential and then loosely by DFT, which in a few left the potential's cell as it was.", "In our tests the cohesive energies of 22 transition metals missed by 0.4 eV per atom on average, and a compound carries its elements' errors in proportion.", "The states at the Fermi level are averaged over about 0.1 eV.", "The formation energy is relative to ω-Zr (lower in r²SCAN than its usual form), bcc Ta and hcp Ru.", "Our list of phases has no other structure of this formula, so none was compared."], "structure": {"cell": {"a": 3.252, "b": 14.212, "c": 4.568}, "sites": [["Zr", "4c", 0, 0.081, 0.25], ["Ta", "4c", 0, 0.7582, 0.25], ["Ru", "4c", 0, 0.4143, 0.25]], "relaxed_in": "r²SCAN", "before_relaxation": {"source": "a calculated one from the Alexandria database", "space_group": "Cmcm", "cell": {"a": 3.258, "b": 14.253, "c": 4.61}, "sites": [["Zr", "4c", 0, 0.081, 0.25], ["Ta", "4c", 0, 0.7579, 0.25], ["Ru", "4c", 0, 0.4139, 0.25]]}}, "values": {"formation_energy_eV_per_atom": -0.459, "energy_above_hull_meV_per_atom": 26, "cohesive_energy_eV_per_atom": 7.11, "band_gap_eV": 0.0, "states_at_fermi_level_per_eV_per_atom": 0.4, "unenhanced_sommerfeld_coefficient_mJ_per_K2_per_mol_of_atoms": 0.93, "density_g_per_cm3": 11.74, "volume_Å3_per_atom": 17.6, "magnetic_order": "none", "formation_energy_with_spin_orbit_eV_per_atom": -0.461, "band_gap_with_spin_orbit_eV": 0.0, "states_at_fermi_level_with_spin_orbit_per_eV_per_atom": 0.4, "dimensions_of_bonding": 3, "is_polar": false, "nearest_neighbours_Å": {"Ta–Ru": 2.75, "Zr–Ru": 2.8}, "neighbours": {"Zr": "6 Ru (4 at 2.80 and 2 at 2.87 Å), 4 Ta (2 at 3.00 and 2 at 3.23 Å) and 4 Zr (2 at 3.24 and 2 at 3.25 Å)", "Ta": "4 Ru (2 at 2.75 and 2 at 3.35 Å), 6 Ta (4 at 2.81 and 2 at 3.25 Å) and 4 Zr (2 at 3.00 and 2 at 3.23 Å)", "Ru": "4 Ta (2 at 2.75 and 2 at 3.35 Å), 6 Zr (4 at 2.80 and 2 at 2.87 Å) and 4 Ru (2 at 3.25 and 2 at 3.34 Å)"}, "lowest_mixture_of_other_formulas": [{"formula": "ZrRu", "space_group": "Pm-3m", "share_of_atoms": 0.5, "formation_energy_eV_per_atom": -0.72, "structure_is_from": "the Materials Project"}, {"formula": "Ta5Ru", "space_group": "C2/m", "share_of_atoms": 0.25, "formation_energy_eV_per_atom": -0.229, "structure_is_from": "Alexandria"}, {"formula": "Zr2Ta3Ru", "space_group": "P6_3/mmc", "share_of_atoms": 0.25, "formation_energy_eV_per_atom": -0.27, "structure_is_by_analogy": true}], "energy_above_that_mixture_meV_per_atom": 26}, "notes_on_the_results": {"notes": ["No lower state came from starting with parallel spins."]}, "run_times": {"relaxation_and_ground_state": ["The learned potential PET-MAD, first guess at the structure, which DFT may not use (6 atoms): 13 s on 4 vCPUs (AMD EPYC).", "r²SCAN single point, 5 runs (6 atoms): from 8 s (336 k-points, light settings) to 18 s (900 k-points) on 4 vCPUs (AMD EPYC), summing to 67 s.", "r²SCAN relaxation (6 atoms, 360 k-points, 6 steps): 22 s on 4 vCPUs (AMD EPYC).", "r²SCAN single point with band energies (6 atoms, 450 k-points, bands at 346 k-points): 8 s on 16 vCPUs (AMD EPYC).", "r²SCAN single point with density of states (6 atoms, 200 k-points, 1,600-point k-mesh for the density of states): 15 s on 4 vCPUs (AMD EPYC).", "r²SCAN+SOC single point with density of states (6 atoms, 200 k-points, 1,600-point k-mesh for the density of states): 18 s on 16 vCPUs (AMD EPYC).", "Together these used 15 vCPU-minutes."]}}